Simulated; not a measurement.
{"formula": "C6H10N3O6PZn", "space_group": "P-1", "property": "spin–orbit splittings at the band edges", "method": {"name": "r²SCAN with spin–orbit coupling", "program": "dft", "known_error": "In our tests on 11 semiconductors with no atom heavier than tellurium, r²SCAN's split-off energies were typically 5% under the measured ones (in Carrier and Wei, arXiv:cond-mat/0403409), while its gaps are usually too narrow, and its spin splittings have had only one test against measurement (Sakano et al., arXiv:1205.3005)."}, "notes": ["The bands, and so the gap, were made self-consistent with spin–orbit coupling, with no atom moved.", "The crystal has an inversion, which with time reversal keeps every level twofold, so no band's spins are split.", "Coordinates of k are in the reciprocal axes of the conventional cell.", "The remaining notes are on the crystal's structure and ground state.", "The gap in r²SCAN+rVV10 is typically 20 to 30% too narrow, by our tests."], "structure": {"cell": {"a": 5.157, "b": 9.451, "c": 10.668, "alpha": 86.48, "beta": 84.1, "gamma": 76.11}, "sites": [["Zn", "2i", 0.2008, 0.1877, 0.4551], ["C", "2i", 0.0746, 0.529, 0.6587], ["C", "2i", 0.1852, 0.5198, 0.1765], ["C", "2i", 0.3078, 0.3902, 0.2328], ["C", "2i", 0.4253, 0.8554, 0.8476], ["C", "2i", 0.4228, 0.7069, 0.7975], ["C", "2i", 0.49, 0.1615, 0.0181], ["P", "2i", 0.2845, 0.8625, 0.3942], ["O", "2i", 0.0672, 0.7766, 0.4042], ["O", "2i", 0.1609, 0.024, 0.3609], ["O", "2i", 0.25, 0.1683, 1.002], ["O", "2i", 0.3263, 0.8284, 0.0676], ["O", "2i", 0.4313, 0.8432, 0.5127], ["O", "2i", 0.499, 0.8021, 0.2814], ["N", "2i", 0.0554, 0.4328, 0.7542], ["N", "2i", 0.1409, 0.3609, 0.3361], ["N", "2i", 0.1484, 0.9491, 0.8473], ["H", "2i", 0.0119, 0.9027, 0.9042], ["H", "2i", 0.0801, 0.9625, 0.7579], ["H", "2i", 0.1413, 0.0498, 0.8813], ["H", "2i", 0.1884, 0.334, 0.7608], ["H", "2i", 0.2426, 0.5173, 0.5878], ["H", "2i", 0.2493, 0.5841, 0.0979], ["H", "2i", 0.3029, 0.6517, 0.8656], ["H", "2i", 0.3209, 0.7296, 0.711], ["H", "2i", 0.4231, 0.8127, 0.1944], ["H", "2i", 0.4421, 0.0911, 0.214]], "relaxed_in": "r²SCAN+rVV10", "starting_structure": "a measured one from the Crystallography Open Database"}, "values": {"r²SCAN_gap_without_the_coupling_eV": 5.04, "r²SCAN_gap_with_the_coupling_eV": 5.04, "valence_top_at": "zone-boundary point k = (0, 0, 0.5)", "conduction_bottom_at": "zone-boundary point k = (0, 0.5, 0)", "valence_spin_splitting_meV": 0, "valence_spin_splitting_coefficient_α_eV_Å": 0, "conduction_spin_splitting_meV": 0, "conduction_spin_splitting_coefficient_α_eV_Å": 0}, "ground_state": {"method": "r²SCAN+rVV10", "program": "dft", "energy_above_hull_meV_per_atom": 120, "magnetic_order": "none"}, "notes_on_the_results": {"notes": ["Without the coupling, neither edge is a threefold level that lies clear of the other bands, so no split-off energy is given."]}, "run_times": {"this_property": ["r²SCAN single point, 2 runs (54 atoms): 11 s (24 k-points) and 24 s (84 k-points) on 16 vCPUs (AMD EPYC).", "r²SCAN single point with band energies, 2 runs (54 atoms, 24 k-points): 12 s (bands at 14 k-points) and 29 s (bands at 81 k-points) on 16 vCPUs (AMD EPYC).", "r²SCAN+SOC single point with band energies (54 atoms, 24 k-points, with a search for the band edges over many further k-points): 30 s on 16 vCPUs (AMD EPYC).", "Together these used 28 vCPU-minutes."]}}